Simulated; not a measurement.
{"series": "Exchange of hydroxide, oxide or water for C₃H₄O₄, to give Ge(IV) with n × malonate, at a net charge of −1", "what_changes": "the number of ligands, n", "about": "These values are gathered from the members' own records, and the series may have further members that aren't given here. A pair of members is compared in the methods that have both. The methods disagree on it if two put it in opposite orders, each by more than any stated margin, and it's otherwise too close to tell if one is within that margin. Signs are counted likewise. A percentage is null where the mean size is within the margin. Agreement between methods doesn't show that they're right.", "quantities": [{"quantity": "log₁₀ K of exchange, with 12 outer waters", "methods_and_checks": ["Single points in def2-TZVPD and SMD water, with any CCSD(T) in a local approximation (DLPNO) and near its basis limit, on B3LYP-D4's structures and vibrations of the lowest forms that a learned potential proposed, at 25 °C. Any CCSD(T) has ωB97M-V's outer waters. All methods share their arrangements, which scatter by about 6 kJ/mol a solute, so small differences between members may be chance. We found too few measured constants of this sort to check it. As a rough guide, this is the check of our binding constants. Against 553 binding constants that were measured, or follow from measured constants, ωB97M-V's values with 12 outer waters were 2.5 powers of ten off on average (50% of their mean size), with a mean error of +1.8."], "members": [{"member": "n = 1", "note": "[Ge(OH)₅]⁻ + C₃H₄O₄ ⇌ [Ge(C₃H₂O₄)(OH)₃(H₂O)]⁻ + H₂O.", "ωB97M-V": 6.6, "PBE0-D3(BJ)": 5.5, "r²SCAN-D4": 5.9, "CCSD(T)": 4.6}, {"member": "n = 2", "note": "[Ge(C₃H₂O₄)(OH)₃(H₂O)]⁻ + C₃H₄O₄ ⇌ [Ge(C₃H₂O₄)₂(OH)(H₂O)]⁻ + 2 H₂O.", "ωB97M-V": 6.2, "PBE0-D3(BJ)": 6.6, "r²SCAN-D4": 4.8}], "agreement": {"margin": 0.5, "all methods": {"on_each_member's_sign": {"agree": 2, "disagree": 0}, "on_each_pair's_order": {"agree": 0, "disagree": 1}}, "PBE0-D3(BJ) against ωB97M-V": {"on_each_member's_sign": {"agree": 2, "disagree": 0}, "on_each_pair's_order": {"agree": 0, "disagree": 0, "too_close_to_tell": 1}, "mean_difference": -0.35, "mean_absolute_difference_as_percent_of_the_mean_size": 11.7, "mean_absolute_difference_in_changes_between_members_as_percent_of_their_mean_size": null}, "r²SCAN-D4 against ωB97M-V": {"on_each_member's_sign": {"agree": 2, "disagree": 0}, "on_each_pair's_order": {"agree": 0, "disagree": 0, "too_close_to_tell": 1}, "mean_difference": -1.05, "mean_absolute_difference_as_percent_of_the_mean_size": 16.4, "mean_absolute_difference_in_changes_between_members_as_percent_of_their_mean_size": null}}}, {"quantity": "log₁₀ K of exchange, with no outer waters", "methods_and_checks": ["Single points in def2-TZVPD and SMD water, with any CCSD(T) in a local approximation (DLPNO) and near its basis limit, on B3LYP-D4's structures and vibrations of the lowest forms that a learned potential proposed, at 25 °C. Each species' form was chosen by ωB97M-V, allowing for outer waters, and so needn't be its lowest without them, or in another method. We found too few measured constants of this sort to check it. As a rough guide, this is the check of our binding constants. Against 553 binding constants that were measured, or follow from measured constants, ωB97M-V's values with no outer waters were 9.3 powers of ten off on average (185% of their mean size), with a mean error of +9.3."], "members": [{"member": "n = 1", "note": "[Ge(OH)₅]⁻ + C₃H₄O₄ ⇌ [Ge(C₃H₂O₄)(OH)₃(H₂O)]⁻ + H₂O.", "ωB97M-V": 5.8, "PBE0-D3(BJ)": 5.5, "r²SCAN-D4": 6.2, "LC-ωPBE-D3(BJ)": 5.5, "CCSD(T)": 3.9}, {"member": "n = 2", "note": "[Ge(C₃H₂O₄)(OH)₃(H₂O)]⁻ + C₃H₄O₄ ⇌ [Ge(C₃H₂O₄)₂(OH)(H₂O)]⁻ + 2 H₂O.", "ωB97M-V": 5.9, "PBE0-D3(BJ)": 6.5, "r²SCAN-D4": 6.1, "LC-ωPBE-D3(BJ)": 7.0}], "agreement": {"margin": 0.5, "all methods": {"on_each_member's_sign": {"agree": 2, "disagree": 0}, "on_each_pair's_order": {"agree": 0, "disagree": 0, "too_close_to_tell": 1}}, "PBE0-D3(BJ) against ωB97M-V": {"on_each_member's_sign": {"agree": 2, "disagree": 0}, "on_each_pair's_order": {"agree": 0, "disagree": 0, "too_close_to_tell": 1}, "mean_difference": 0.15, "mean_absolute_difference_as_percent_of_the_mean_size": 7.7, "mean_absolute_difference_in_changes_between_members_as_percent_of_their_mean_size": null}, "r²SCAN-D4 against ωB97M-V": {"on_each_member's_sign": {"agree": 2, "disagree": 0}, "on_each_pair's_order": {"agree": 0, "disagree": 0, "too_close_to_tell": 1}, "mean_difference": 0.3, "mean_absolute_difference_as_percent_of_the_mean_size": 5.1, "mean_absolute_difference_in_changes_between_members_as_percent_of_their_mean_size": null}, "LC-ωPBE-D3(BJ) against ωB97M-V": {"on_each_member's_sign": {"agree": 2, "disagree": 0}, "on_each_pair's_order": {"agree": 0, "disagree": 0, "too_close_to_tell": 1}, "mean_difference": 0.4, "mean_absolute_difference_as_percent_of_the_mean_size": 12.0, "mean_absolute_difference_in_changes_between_members_as_percent_of_their_mean_size": null}}}, {"quantity": "the product's shortest bond from the centre to that ligand, in Å", "methods_and_checks": ["B3LYP-D4 in C-PCM water, with no outer waters. Each species' form was chosen by ωB97M-V, allowing for outer waters, and so needn't be its lowest without them, or in another method."], "members": [{"member": "n = 1", "note": "In [Ge(C₃H₂O₄)(OH)₃(H₂O)]⁻.", "B3LYP-D4": 1.937}, {"member": "n = 2", "note": "In [Ge(C₃H₂O₄)₂(OH)(H₂O)]⁻.", "B3LYP-D4": 1.893}]}]}